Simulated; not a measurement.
{"step": "HCOO* → HCO* + O*", "face": "Mo(111)", "about": "Part of a network of reactions for the thermal atomic layer deposition of Mo on itself. The slab was cut from the crystal at rev-vdW-DF2's lattice (a = 3.149 Å), and is 9.7 Å thick, with its lowest 50% of atoms held. In rev-vdW-DF2 its surface energy is 8% above that of the lowest face that was tried, (110). In rev-vdW-DF2's tests of this slab with Cl, CO and an adatom, a finer k-mesh than the energies' moved an energy of adsorption by up to 0.03 eV (1.5%), a wider cell (where the site was the same) by 0.010 eV (0.6%), and more held layers by 0.06 eV (3.7%), where the percentages are of those energies' mean size.", "method": "Plane-wave PAW DFT in our DFT code. rev-vdW-DF2 made the structures and vibrations, from starts that learned potentials proposed, and r²SCAN+rVV10, optB88-vdW and RPBE are single points on those structures. optB88-vdW is close kin to rev-vdW-DF2, so their agreement shows little, and RPBE has no dispersion, so it binds large fragments too weakly. A star marks what is adsorbed. Each fragment is alone in its cell on a clean face, where a film that grows is crowded and rough. Energies are electronic, with no zero-point energy unless they say so. The slab is Mo84, with its lowest 42 atoms held, in a cell of 1.20 nm² by 25 Å, with a dipole correction. Its k-mesh is 2×2 shifted for structures and 3×3 shifted for energies, which are extrapolated from a Gaussian smearing of 0.2 eV. Each energy had a search for lower electronic states. rev-vdW-DF2's also tested for a magnet, and the other methods have spin only where it found one. Wavenumbers are with the slab held still, so by the reduced mass the stretch of a bond to one of its atoms is too low, by up to about half where that atom is much the lighter. Reactants and products are each at their lowest found, and apart, from runs that aren't among those timed here. Atoms count as bonded within 1.22 times the sum of their covalent radii plus 0.1 Å, and hollows of different stacking aren't told apart.", "search": "The learned potential PET-MAD began 18 scans and 40 guesses with the bonds half made, and refined the lowest, which it also tried at 24 other places. Another learned potential climbed from 32 copies of the lowest tops. DFT tried 4 of the lowest paths, and a lower one may exist. Moves between sites and conformers are taken to be faster than the step. One calculator jumped between all these structures, which is the likely cause of any warning on its trajectory's energy.", "known_errors": ["Against 15 barriers of small molecules on Ru, Rh, Ir and NiAl, derived from measurements (three are those of functionals that match molecular beams, one of them RPBE), the mean absolute error was 0.41 eV (46% of the mean size) in rev-vdW-DF2, 0.50 (55%) in r²SCAN+rVV10, 0.35 (39%) in optB88-vdW and 0.16 (18%) in RPBE. On average rev-vdW-DF2 put the 7 from the gas 0.56 eV (77%) too low, the 5 splittings on the surface 0.29 eV (31%) too low and the 3 recombinations 0.28 eV (22%) too high. In rev-vdW-DF2, 29 differences between them of over 0.2 eV (0.87 on average) were 58% off, and 86% had the right sign. So rev-vdW-DF2 missed our pass mark (0.2 eV and 25%, with differences under 50% off and 85% right in sign). RPBE met it. Trends between faces are barely tested. No measured case had a halogen, a precursor or a large ligand, or was on Mo or a silicide.", "A random 162 steps were searched again on PET-MAD alone, about three times as hard and from another seed. In rev-vdW-DF2 its top was over 0.1 eV lower (about 14% of a typical barrier) in 24, and that much higher in 11. Only 10 of the lower ones were converged saddles that lead to the products, and those were at most 0.5 eV lower.", "As a test of the program alone, VASP made r²SCAN+rVV10 single points on the same structures for 1099 steps of smaller fragments without spin. Its barriers differed from our DFT code's by a mean 0.004 eV (0.6% of their mean size), and by at most 0.03."], "outcome": "The top is a saddle that was converged on DFT's forces, with a negative curvature along its mode. DFT relaxations from its two sides gave the structures before and after it. Those could stop at 0.05 eV/Å, so either may be a shelf and no true minimum.", "top_above_the_reactants_eV": {"rev-vdW-DF2": 0.73, "r²SCAN+rVV10": 0.85, "optB88-vdW": 0.74, "RPBE": 0.83, "range": "0.12 eV, 15% of their mean size (0.12 eV without RPBE)"}, "reaction_energy_eV": {"rev-vdW-DF2": -0.33, "r²SCAN+rVV10": -0.32, "optB88-vdW": -0.25, "RPBE": -0.05, "range": "0.28 eV, 118% of their mean size (0.08 eV without RPBE)", "signs": "agree"}, "rates": {"about": "By transition-state theory, at kT/h over the highest in free energy of the top and the two sides, with no tunnelling, diffusion or count of equivalent paths. Where two fragments meet, a constant is per site, and is to be multiplied by both coverages. The adsorbate's atoms vibrate harmonically on a rigid slab, with imaginary modes and those under 50 cm⁻¹ raised to that, which understates the entropy of what is loosely bound.", "°C": [200, 300, 400], "forward": {"rev-vdW-DF2_zero_point_change_to_the_top_eV": -0.1, "rev-vdW-DF2_prefactor_over_the_top_at_300_°C_per_s": "3.5e+12", "log10_rate_constant_per_s": {"rev-vdW-DF2": [5.9, 7.1, 7.9], "r²SCAN+rVV10": [4.6, 6.0, 7.0], "optB88-vdW": [5.7, 7.0, 7.8], "RPBE": [4.7, 6.2, 7.2], "range": [1.3, 1.1, 0.9], "range_without_RPBE": [1.3, 1.1, 0.9]}}, "backward": {"rev-vdW-DF2_zero_point_change_to_the_top_eV": 0.03, "rev-vdW-DF2_prefactor_over_the_top_at_300_°C_per_s": "6.5e+12", "log10_rate_constant_per_s": {"rev-vdW-DF2": [1.3, 3.3, 4.7], "r²SCAN+rVV10": [0.1, 2.4, 3.9], "optB88-vdW": [2.0, 3.9, 5.2], "RPBE": [3.1, 4.8, 6.0], "range": [3.0, 2.4, 2.1], "range_without_RPBE": [1.9, 1.5, 1.3]}}}, "in_rev-vdW-DF2": {"apart": {"HCOO*": "O to 2 Mo; O to 1 Mo", "HCO*": "C to 3 Mo; H to 1 Mo; O to 1 Mo", "O*": "O to 4 Mo"}, "along_the_path": {"before": {"eV_against_the_top_on_the_structures_mesh": -0.5, "parting_C2–O4_Å": 1.36, "bonded": "O to 1 Mo; C to 2 Mo; O to 2 Mo"}, "top": {"eV_against_the_top_on_the_structures_mesh": 0.0, "parting_C2–O4_Å": 1.87, "bonded": "O to 1 Mo; C to 2 Mo; O to 2 Mo"}, "after": {"eV_against_the_top_on_the_structures_mesh": -0.48, "parting_C2–O4_Å": 2.8, "bonded": "O to 1 Mo; C to 4 Mo; H to 1 Mo; O to 2 Mo"}}, "at_the_top": {"bonds_to_the_slab_Å": {"O1–Mo(s)": [2.1], "C2–Mo(s)": [2.2, 2.55], "O4–Mo(s)": [1.92, 2.13]}, "own_bonds_Å": {"O1–C2": 1.29, "C2–H3": 1.12}, "bader_charge_e": -1.48, "bader_charges_e": {"O1": -1.13, "C2": 0.55, "H3": 0.05, "O4": -0.95}, "work_function_eV": {"clean": 4.27, "with_it": 4.42}, "d_band_centre_of_the_bonded_atoms_when_clean_eV": -0.12, "largest_move_of_a_slab_atom_Å": 0.14, "wavenumbers_cm-1": "259i 143 179 220 331 348 362 509 877 1214 1263 2786", "structure_Å": "O1 0.00 0.00 1.79; C2 -0.72 -1.01 1.45; H3 -0.97 -1.72 2.27; O4 -2.49 -0.43 1.26; Mo(s) 0.31 1.22 0.11; Mo(s) -1.48 -0.75 -0.59; Mo(s) -0.55 -3.14 0.05; Mo(s) -4.01 -0.21 0.10"}}, "run_times": ["a search for a fragment's poses with the learned potential PET-MAD (88 atoms): 463 s on 16 vCPUs (Intel Xeon).", "a search for a step's saddles with the learned potential PET-MAD (88 atoms): 537 s on 16 vCPUs (Intel Xeon).", "rev-vdW-DF2 search for a saddle and its ends in our DFT code, with the learned potential PET-MAD choosing the steps, 2 runs (88 atoms): 549 to 1,299 s each on 16 vCPUs (AMD EPYC).", "rev-vdW-DF2 relaxation of a slab in our DFT code (84 atoms): 71 s on 16 vCPUs (Intel Xeon).", "rev-vdW-DF2 single point on a slab in our DFT code, with a search for lower electronic states, 3 runs (84 to 88 atoms): 55 to 929 s each on 16 vCPUs (AMD EPYC, Intel Xeon).", "r²SCAN+rVV10 single point on a slab in our DFT code, with a search for lower electronic states, 2 runs (84 to 88 atoms): 183 to 444 s each on 16 vCPUs (AMD EPYC).", "optB88-vdW single point on a slab in our DFT code, with a search for lower electronic states, 2 runs (84 to 88 atoms): 81 to 283 s each on 16 vCPUs (Intel Xeon).", "RPBE single point on a slab in our DFT code, with a search for lower electronic states, 2 runs (84 to 88 atoms): 71 to 168 s each on 16 vCPUs (Intel Xeon).", "searches for saddles and their ends with a learned potential, and not DFT (88 atoms): 15 s on one shared H100.", "rev-vdW-DF2 force constants of an adsorbate by finite differences in our DFT code (88 atoms): 432 s on 16 vCPUs (AMD EPYC)."]}